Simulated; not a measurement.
{"formula": "Mn2O3F", "space_group": "Imma", "property": "Bader charges", "method": {"name": "r²SCAN+U (U = 1.7 eV on Mn), with Bader's analysis of the density", "program": "our DFT code", "known_error": "In our tests on over 100 crystals, our DFT code's and VASP's mean charges of an element differed by 0.01 e in the median, and by about 0.3 e at most, in perchlorates, where our DFT code's match a calculation with all the electrons."}, "notes": ["Sites are numbered by element in the order of the structure's list, and are given only where an element's atoms differ by 0.05 e or more.", "A Bader charge is not an oxidation state: in a salt it's usually smaller, and in an alloy it also counts how the atoms share the space.", "Our own script averages the atoms' charges, and gives any maximum of the density on a bond between two like atoms of a non-metal or metalloid to those atoms.", "The remaining notes are on the crystal's structure and ground state.", "In our tests on oxides, the gap in r²SCAN with a U missed measured ones by 0.5 eV on average, and was about as often too wide as too narrow.", "r²SCAN+U can choose the wrong magnetic order, or give one to a crystal that really has none."], "values": {"mean_charges_e": {"Mn": 1.99, "O": -1.08, "F": -0.74}, "charges_of_unlike_sites_e": {"Mn1": 1.92, "Mn2": 2.06}, "mean_basin_volumes_Å3": {"Mn": 7.2, "O": 11.6, "F": 10.8}}, "structure": {"cell": {"a": 5.922, "b": 6.241, "c": 6.485}, "sites": [["Mn", "4c", 0.25, 0.25, 0.25], ["Mn", "4e", 0, 0.25, 0.7243], ["O", "4e", 0, 0.25, 0.4367], ["O", "8g", 0.25, 0.558, 0.25], ["F", "4e", 0, 0.25, 0.0233]], "relaxed_in": "r²SCAN+U (U = 1.7 eV on Mn)", "starting_structure": "a calculated one from the Materials Project"}, "ground_state": {"method": "r²SCAN+U", "program": "our DFT code", "energy_above_hull_meV_per_atom": 35, "magnetic_order": "ferromagnetic"}, "notes_on_the_results": {"notes": ["The remaining notes are on the crystal's structure and ground state.", "The gap depends on the magnetic order: on the k-points of the final runs in r²SCAN+U, an order with opposed spins at +5.6 meV per Mn has a gap about 0.4 eV wider than the given order's."]}, "run_times": {"this_property": ["Our DFT code, r²SCAN+U single point with Bader charges (12 atoms, 384 k-points, spin-polarised): 29 s on 16 vCPUs (Intel Xeon)."]}}